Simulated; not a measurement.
{"formula": "CdZnSn2As4", "space_group": "I-4", "property": "Pockels effect", "method": {"name": "r²SCAN perturbation theory for χ⁽²⁾, the Raman tensors and the Born charges, and r²SCAN+rVV10 finite displacements for the vibrations at Γ, in a clamped cell at 0 K and at low optical frequency", "program": "The DFT code, with our own scripts for combining those by Veithen, Gonze and Ghosez's formula", "known_error": "The error of these figures isn't known, since our tests against measurement counted no such run."}, "notes": ["If spin–orbit coupling, which this response leaves out, makes the real gap narrower than r²SCAN's is without it, the electrons' response is probably larger, and if it closes or inverts the gap these values don't hold.", "The remaining notes are on the crystal's structure and ground state.", "The ground state's two gaps alone don't show whether spin–orbit coupling has inverted the bands."], "caution": "The crystal's structure or ground state is in some doubt; see the notes after the results.", "structure": {"cell": {"a": 5.968, "c": 11.874}, "sites": [["Cd", "2a", 0, 0, 0], ["Zn", "2c", 0, 0.5, 0.25], ["Sn", "2b", 0, 0, 0.5], ["Sn", "2d", 0, 0.5, 0.75], ["As", "8g", 0.2376, 0.26, 0.3698]], "relaxed_in": "r²SCAN+rVV10", "starting_structure": "a calculated one from the Open Quantum Materials Database"}, "values": {"largest_r_pm_per_V": null, "largest_n3r_pm_per_V": null, "largest_n3r_over_the_permittivity_along_the_field_pm_per_V": null}, "ground_state": {"method": "r²SCAN+rVV10", "program": "dft", "energy_above_hull_meV_per_atom": 6, "magnetic_order": "none"}, "notes_on_the_results": {"notes": ["This run failed a check, so its figures are only in these notes, as calculated, and aren't given as values. In r²SCAN+rVV10 the gap is only 0.15 eV, which is too small for us to rely on a response of third order. In r²SCAN+rVV10 the least direct gap is only 0.15 eV, which is too small for us to rely on a response of third order. In r²SCAN+rVV10 the least direct gap is only 0.15 eV, which is too small for us to rely on the response to a field.", "The electrons' response keeps r²SCAN's own gap, which is about 0.2 eV on its k-mesh, though a mesh can miss the band edges. The cell is clamped, as above its acoustic resonances, so the part that a piezoelectric strain adds is left out.", "r in pm/V, with its electrons' and its ions' parts in brackets, and x, y and z along a, b and c: r₄₁ = +6.38 (+9.54, −3.16), r₆₃ = +6.25 (+9.72, −3.47), r₅₁ = −0.57 (−0.50, −0.07), r₁₃ = −0.46 (−0.51, +0.05), and symmetry gives the rest.", "The largest coefficient for any polarisation of the light and direction of the field is 7.34 pm/V, for light polarised at θ = 54° from z and φ = −43° from x, and a field at θ = 56° from z and φ = −42° from x. The clamped permittivity along that field is 17.3.", "Of that coefficient, taken as positive, the electrons give +11.1 pm/V and the ions −3.75. The ions' largest parts come from the vibrations at 228 cm⁻¹ (−1.37 pm/V, with its kinetic energy 61% on As and 34% on Sn), 215 cm⁻¹ (−0.88 pm/V, with 60% on As, 19% on Sn and 11% on Zn) and 223 cm⁻¹ (−0.54 pm/V, with 62% on As, 27% on Sn and 11% on Zn).", "The electrons' refractive index n at low frequency is 3.852 for light polarised across c and 3.890 along it. A field E changes the refractive index n by −n³rE/2.", "The product n³r reaches 424 pm/V, for about the same light and field as r.", "The ratio of n³r to the clamped permittivity along the field reaches 24.5 pm/V, for about the same light and field as r.", "The remaining notes are on the crystal's structure and ground state.", "In r²SCAN+rVV10, a gap as narrow as this crystal's is often half the real one, or less."]}, "run_times": {"this_property": ["r²SCAN DFPT Raman tensors and χ⁽²⁾ with their ground state (8 atoms, 4×4×4 k-mesh, 8×8×8 k-mesh for the density and further k-points of its own for the field's response): 30 min on 16 vCPUs (AMD EPYC).", "r²SCAN+rVV10 finite-difference Γ-point phonons with their ground state (8 atoms, 200 k-points): 83 s on 16 vCPUs (AMD EPYC).", "r²SCAN DFPT permittivity and Born charges with their ground state (8 atoms, 200 k-points, 8×8×8 k-mesh for the density and further k-points of its own for the field's response): 2.5 min on 16 vCPUs (AMD EPYC).", "Together these used 9.0 vCPU-hours."]}}